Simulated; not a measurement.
{"formula": "Gd3GaN", "space_group": "Pm-3m", "property": "magnetic ground state among collinear orders", "method": {"name": "r²SCAN", "program": "dft", "known_error": "On compounds whose moments are Gd's in our tests, it told rightly whether a magnet has a net moment or is an antiferromagnet in 74 of 88, and gave a net moment to 14 of the 68 antiferromagnets. Its competing phases and elements may have used any of our builds. Put on one zero, their energies agreed within 0.13 meV per atom in nine of ten, but about one magnetic run in fifty ended in another state."}, "notes": ["The moments are spins alone, and a site's is that within a sphere whose radius is about 0.4 of its atom's shortest bond.", "The polarisation is averaged over about 0.1 eV.", "r²SCAN can choose the wrong magnetic order in a metal."], "caution": "Some of these results are doubtful; see the notes after them.", "values": {"magnetic_order": "ferromagnetic", "kind_of_order_is_decided_in_this_method": false, "net_moment_μB_per_formula_unit": 21.87, "magnetisation_T": 2.3, "site_moments_μB": {"Gd": 7.0, "Ga": -0.22, "N": -0.15}, "spin_polarisation_at_fermi_level_percent": 43, "list_of_orders": [{"order": "parallel spins", "energy_meV_per_magnetic_atom": 0}, {"order": "spins opposed in 1/4 of the Gd–Gd pairs at 3.40 Å and half of the bridged Gd–Gd pairs at 4.80 Å", "energy_meV_per_magnetic_atom": 3.5}, {"order": "spins opposed in 1/3 of the Gd–Gd pairs at 3.40 Å and 1/3 of the bridged Gd–Gd pairs at 4.80 Å", "energy_meV_per_magnetic_atom": 11.7}, {"order": "spins opposed in half of the Gd–Gd pairs at 3.40 Å and all of the bridged Gd–Gd pairs at 4.80 Å", "energy_meV_per_magnetic_atom": 21}]}, "structure": {"cell": {"a": 4.803}, "sites": [["Gd", "3c", 0, 0.5, 0.5], ["Ga", "1a", 0, 0, 0], ["N", "1b", 0.5, 0.5, 0.5]], "relaxed_in": "r²SCAN", "starting_structure": "a calculated one, made by putting other elements into a structure from the Materials Project or the Crystallography Open Database and relaxing it with the learned potential PET-OMat"}, "ground_state": {"method": "r²SCAN", "program": "dft", "energy_above_hull_meV_per_atom": 0}, "notes_on_the_results": {"notes": ["By their coarse meshes of k-points, the list's energies can be several meV off.", "The magnetic order is undecided, since the lowest states are too close to rank with confidence. One of them has opposed spins and no net moment, and the values are for another. The pairs that N bridges at over 140° are Gd–N–Gd at 4.80 Å (180°).", "This is the lowest state found from six collinear starts. The list's distances and energies, per Gd, are from rougher runs with fewer k-points, on the structure relaxed from parallel spins. With the two compared states relaxed and with the full k-points, the best other state lies 2.9 meV per Gd higher. The list leaves out further states, from +21 up."]}}